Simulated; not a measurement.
{"material": "amorphous SiO₂/largely crystalline HfO₂ with an oxide layer of Ho, at 3.6×10¹⁴ cations/cm²", "family": "thinner and thicker dipole layers between amorphous silica and largely crystalline hafnia", "design": {"dopant": "Ho", "codopant": null, "share": 50, "cations": 4}, "added_cations_1e14_per_cm2": {"Ho": 3.63}, "method": "Learned potentials made this structure. NEP89 quenched the two films, and PET-MAD relaxed them, and then, with every mass set to 25 u, melted the middle of the stack at 5000 K, held it at 3200 K for 4.5 ps, cooled it to 1400 K in 9 ps and then to 100 K, and relaxed it. r²SCAN in our DFT code at 500 eV (PAW, Γ point, dipole correction) then relaxed it for up to 12 steps, towards 0.12 eV/Å. Atoms tagged 0 stayed where the potentials put them, and those tagged 2 moved as one body. The undoped stacks' and crystalline oxides' values were calculated beforehand in our DFT code, with the same PAW files. A threshold shift is the vacuum step of a blank, which is the same stack with a layer of HfO₂, less this stack's. The learned potential is poor for open 4f shells, so it melted Y in place of Ho, and only the DFT relaxation tells the two apart. There Ho is trivalent, with its 4f electrons held in the core, so their levels are left out of the gap. The blank's layer has as many cations as this one. What HSE06 adds to the blank is taken from a blank with eight. No cell was tested for whether bonds still join the silica to the hafnia.", "check_against_measurements": "At this dose the method failed its check. With La, Al and Y, mean shifts from the blank were 0.165 V off, where predicting no shift gives 0.166, though the three came out in the measured order. From the stack with no layer, which wasn't the check's zero, they were 0.05 V off. The measured values were interpolated or scaled from other doses, and the other elements and quantities are unchecked at this one. No measured shift was compared for Ho.", "limits": "There is no silicon channel, gate metal or fixed charge, and the layer was put at the interface by hand. The potentials have no explicit long-range electrostatics. PET-MAD's energies favour large dipoles more than r²SCAN's do, so it probably exaggerates differences between layers. The slab's free faces can set its gap. The melt's height is fixed by an assumed volume for each oxide, which the added thickness mostly repeats.", "note": "This is one small glass. Its step scatters from glass to glass by 0.6 to 1.2 V, depending on the layer, so only the mean of many is a prediction. A state's shares are as our DFT code divides it among the atoms, and another division would give other shares.", "caution": "Some of these results are doubtful; see the notes after them.", "zero_of_the_shifts": "The blank only adds HfO₂ to HfO₂, which should shift nothing, yet its vacuum step lies 0.21 ± 0.05 V from that of the stack with no layer, for an unknown cause. So the zero of these shifts is unsure by about that much, and those from the blank were mostly more negative than the measured ones. This layer's mean shift is negative from the blank and positive from the stack with no layer, so the calculation doesn't show which way it moves a threshold.", "threshold_shift_of_all_cells_V": {"mean": -0.063, "standard_error": 0.062, "cells": 128, "mean_from_the_stack_with_no_layer": 0.15}, "r2SCAN": {"vacuum_step_hafnia_less_silica_eV": -2.045, "slab_gap_eV": 3.771, "highest_filled_state_shares": {"O": 0.95, "Si": 0.03, "Hf": 0.0, "Ho": 0.01}, "lowest_empty_state_shares": {"O": 0.4, "Si": 0.0, "Hf": 0.6, "Ho": 0.0}, "threshold_shift_V": 0.617, "largest_force_left_eV_per_angstrom": 0.115, "dopants": {"Ho": {"effective_coordination_number": 4.92, "oxygen_bond_angstrom": 2.221, "share_of_its_oxygens_on_Si": 0.72, "share_of_its_oxygens_on_Hf": 0.39}}, "Si_O_Si_bridges": 41, "oxygens_on_one_Si": 14, "O_O_bonds": 0}, "structure_from_the_learned_potentials": {"cell_angstrom": [10.5, 10.5, 28.0], "elements": "O O O O O Si Si O O O O O O O Si O O Si O O O Si Si Si Si O O Si O O O Si O Si O O O O O O O Si O O O Si O Si O O Si Si O O Si O Si O O Si Si O O O Si O Si O O Si O Si O O O O Hf Hf O Hf Hf O O O O O O O O Hf O O Hf Hf O Hf O Hf Hf O O O Hf O Hf Hf O Hf O Hf O O O O Hf O Hf Hf O Hf O Hf O Hf O O O O O O O O O O O O O O O Hf Hf Hf O O Ho Ho O O O O O Ho O Ho", "tags": "0001000011000001111000010111010011111001001001101011111011010011100111102112122122111112222121222111112112221121221212221112111222121122212121121111111111", "positions_angstrom": [[8.595, 2.858, 5.351], [7.49, 2.323, 7.661], [4.572, 2.184, 7.945], [3.16, 6.713, 12.214], [8.938, 7.068, 8.602], [7.246, 3.088, 6.252], [4.482, 1.883, 6.356], [7.182, 4.684, 6.534], [8.984, 8.457, 12.873], [4.858, 10.459, 9.574], [0.291, 10.341, 8.015], [3.583, 8.041, 5.899], [9.866, 8.601, 6.309], [5.073, 6.066, 6.463], [10.054, 2.414, 5.953], [7.642, 3.538, 12.29], [0.926, 2.774, 10.855], [4.716, 1.601, 9.471], [5.862, 2.342, 10.266], [5.875, 2.416, 5.672], [7.478, 7.368, 6.5], [3.532, 6.531, 6.503], [8.811, 2.454, 8.583], [4.216, 6.397, 10.992], [6.568, 6.095, 7.037], [9.215, 3.656, 9.625], [4.39, 7.789, 10.086], [2.362, 2.303, 11.474], [2.935, 6.519, 8.023], [5.712, 7.41, 13.756], [10.207, 0.818, 5.615], [3.209, 9.513, 6.486], [2.944, 3.508, 12.394], [6.61, 6.166, 14.092], [2.589, 9.568, 10.648], [3.297, 1.974, 10.214], [8.97, 1.144, 9.457], [2.65, 5.409, 5.689], [6.499, 6.269, 8.658], [7.055, 10.059, 12.242], [4.184, 0.282, 6.111], [2.167, 3.931, 6.23], [0.923, 5.276, 9.789], [8.343, 9.506, 8.128], [10.048, 2.59, 7.563], [7.697, 6.786, 9.662], [2.624, 9.971, 18.496], [9.527, 10.202, 9.025], [8.164, 5.667, 10.68], [0.786, 3.398, 5.527], [0.04, 4.07, 10.455], [2.668, 9.876, 12.235], [9.463, 9.528, 10.533], [3.47, 5.225, 10.067], [4.442, 4.649, 15.26], [2.064, 4.099, 7.864], [3.784, 9.226, 9.59], [4.327, 9.661, 12.68], [1.741, 9.798, 5.891], [8.416, 4.871, 12.04], [8.673, 8.107, 7.333], [3.147, 9.31, 8.089], [8.053, 5.886, 13.304], [5.769, 10.02, 14.826], [5.769, 10.362, 13.163], [3.262, 2.797, 5.825], [2.335, 5.307, 8.935], [7.361, 8.069, 10.596], [7.905, 0.187, 17.204], [8.247, 9.045, 11.578], [1.942, 8.892, 13.239], [0.245, 10.005, 6.425], [3.983, 2.799, 22.583], [2.279, 0.966, 12.438], [0.696, 6.155, 14.88], [1.541, 2.798, 22.643], [6.186, 9.833, 16.974], [2.691, 4.548, 22.217], [9.191, 8.048, 20.629], [1.639, 10.092, 16.799], [0.102, 6.297, 21.119], [9.232, 9.803, 22.579], [5.087, 6.348, 18.982], [2.574, 2.87, 18.897], [2.343, 4.514, 16.947], [5.159, 9.897, 18.847], [0.154, 1.08, 16.969], [9.231, 2.802, 22.581], [6.79, 2.8, 22.636], [2.69, 1.048, 22.216], [6.471, 1.05, 20.818], [7.347, 6.507, 15.547], [7.937, 4.55, 22.21], [3.76, 4.584, 18.523], [1.541, 9.796, 22.642], [0.104, 2.8, 21.113], [9.193, 1.056, 20.625], [9.143, 1.081, 18.403], [3.948, 1.276, 18.54], [5.302, 1.436, 13.345], [2.655, 1.486, 16.795], [5.787, 4.749, 14.286], [2.69, 8.047, 22.219], [5.491, 5.608, 11.543], [1.079, 6.227, 17.003], [5.352, 6.3, 21.109], [6.466, 4.55, 20.819], [7.937, 8.049, 22.211], [9.993, 7.765, 16.69], [4.194, 1.21, 15.148], [3.943, 1.05, 20.631], [10.093, 9.706, 18.916], [6.79, 6.3, 22.634], [3.984, 9.802, 22.588], [9.144, 7.929, 18.485], [3.942, 8.054, 20.632], [3.593, 8.073, 18.457], [7.94, 1.05, 22.208], [1.219, 1.049, 20.827], [0.106, 9.798, 21.112], [10.428, 6.332, 18.89], [9.03, 4.359, 18.55], [3.007, 10.083, 15.323], [5.353, 2.8, 21.11], [10.31, 4.421, 17.0], [7.888, 5.975, 18.397], [10.455, 2.764, 19.02], [1.217, 4.55, 20.831], [1.543, 6.297, 22.649], [3.986, 6.3, 22.585], [7.274, 8.298, 17.822], [6.791, 9.801, 22.637], [4.884, 8.04, 16.836], [2.59, 6.333, 18.602], [9.188, 4.556, 20.626], [3.939, 4.554, 20.629], [9.232, 6.299, 22.59], [5.061, 2.905, 18.998], [1.219, 8.044, 20.83], [1.224, 2.887, 17.424], [5.352, 9.801, 21.113], [6.322, 6.548, 17.341], [5.18, 1.122, 16.861], [6.468, 8.051, 20.82], [3.712, 8.038, 14.343], [5.529, 3.443, 12.033], [2.128, 8.062, 16.837], [3.412, 5.791, 14.78], [3.889, 3.167, 15.059], [5.004, 4.947, 16.787], [8.005, 2.756, 18.281], [1.903, 5.308, 13.164], [10.098, 4.7, 11.965], [9.388, 7.309, 14.59]]}, "structure_after_r2SCAN": {"cell_angstrom": [10.5, 10.5, 28.0], "elements": "O O O O O Si Si O O O O O O O Si O O Si O O O Si Si Si Si O O Si O O O Si O Si O O O O O O O Si O O O Si O Si O O Si Si O O Si O Si O O Si Si O O O Si O Si O O Si O Si O O O O Hf Hf O Hf Hf O O O O O O O O Hf O O Hf Hf O Hf O Hf Hf O O O Hf O Hf Hf O Hf O Hf O O O O Hf O Hf Hf O Hf O Hf O Hf O O O O O O O O O O O O O O O Hf Hf Hf O O Ho Ho O O O O O Ho O Ho", "tags": "0001000011000001111000010111010011111001001001101011111011010011100111102112122122111112222121222111112112221121221212221112111222121122212121121111111111", "positions_angstrom": [[8.595, 2.858, 5.351], [7.49, 2.323, 7.661], [4.572, 2.184, 7.945], [3.278, 6.88, 12.107], [8.938, 7.068, 8.602], [7.246, 3.088, 6.252], [4.482, 1.883, 6.356], [7.182, 4.684, 6.534], [8.982, 8.626, 12.85], [4.912, 10.512, 9.55], [0.291, 10.341, 8.015], [3.583, 8.041, 5.899], [9.866, 8.601, 6.309], [5.073, 6.066, 6.463], [10.054, 2.414, 5.953], [7.656, 3.58, 12.269], [1.035, 2.767, 10.741], [4.855, 1.649, 9.453], [6.075, 2.397, 10.128], [5.875, 2.416, 5.672], [7.478, 7.368, 6.5], [3.532, 6.531, 6.503], [8.811, 2.454, 8.583], [4.293, 6.487, 10.89], [6.568, 6.095, 7.037], [9.261, 3.63, 9.626], [4.46, 7.86, 9.984], [2.442, 2.39, 11.481], [2.935, 6.519, 8.023], [5.809, 7.583, 13.548], [10.207, 0.818, 5.615], [3.209, 9.513, 6.486], [2.915, 3.626, 12.407], [6.72, 6.342, 13.857], [2.616, 9.659, 10.591], [3.55, 2.121, 10.351], [8.957, 1.137, 9.453], [2.65, 5.409, 5.689], [6.499, 6.269, 8.658], [7.093, 10.177, 12.019], [4.184, 0.282, 6.111], [2.167, 3.931, 6.23], [0.938, 5.3, 9.796], [8.343, 9.506, 8.128], [10.048, 2.59, 7.563], [7.706, 6.774, 9.651], [2.754, 10.154, 18.189], [9.527, 10.202, 9.025], [8.234, 5.623, 10.592], [0.786, 3.398, 5.527], [0.094, 4.044, 10.421], [2.701, 9.957, 12.175], [9.528, 9.508, 10.499], [3.481, 5.265, 10.069], [4.576, 4.824, 15.027], [2.064, 4.099, 7.864], [3.824, 9.295, 9.556], [4.368, 9.759, 12.552], [1.741, 9.798, 5.891], [8.486, 4.865, 11.968], [8.673, 8.107, 7.333], [3.147, 9.31, 8.089], [8.175, 5.998, 13.13], [5.903, 10.208, 14.597], [5.823, 10.482, 12.943], [3.262, 2.797, 5.825], [2.335, 5.307, 8.935], [7.403, 8.046, 10.604], [8.049, 0.37, 16.925], [8.271, 9.102, 11.504], [1.984, 8.961, 13.175], [0.245, 10.005, 6.425], [4.132, 3.015, 22.279], [2.325, 1.046, 12.423], [0.819, 6.296, 14.662], [1.69, 3.014, 22.34], [6.328, 10.03, 16.689], [2.839, 4.763, 21.914], [9.339, 8.263, 20.326], [1.744, 10.252, 16.501], [0.251, 6.513, 20.816], [9.38, 10.018, 22.276], [5.226, 6.559, 18.706], [2.709, 3.052, 18.6], [2.487, 4.704, 16.687], [5.295, 10.086, 18.566], [0.278, 1.281, 16.673], [9.379, 3.018, 22.278], [6.938, 3.016, 22.333], [2.838, 1.263, 21.913], [6.619, 1.266, 20.515], [7.47, 6.686, 15.314], [8.085, 4.765, 21.907], [3.902, 4.772, 18.237], [1.69, 10.012, 22.338], [0.253, 3.015, 20.81], [9.342, 1.272, 20.322], [9.289, 1.287, 18.089], [4.071, 1.465, 18.24], [5.347, 1.557, 13.065], [2.764, 1.656, 16.501], [5.902, 4.93, 14.055], [2.838, 8.262, 21.916], [5.582, 5.694, 11.394], [1.246, 6.413, 16.75], [5.501, 6.516, 20.806], [6.615, 4.766, 20.516], [8.086, 8.264, 21.908], [10.176, 8.023, 16.424], [4.302, 1.376, 14.889], [4.091, 1.266, 20.328], [10.251, 9.92, 18.629], [6.939, 6.516, 22.331], [4.132, 10.018, 22.285], [9.288, 8.143, 18.196], [4.09, 8.269, 20.329], [3.739, 8.277, 18.162], [8.088, 1.266, 21.905], [1.367, 1.264, 20.524], [0.254, 10.013, 20.809], [10.582, 6.551, 18.602], [9.177, 4.557, 18.244], [3.16, 10.227, 15.102], [5.501, 3.015, 20.807], [10.452, 4.629, 16.708], [8.052, 6.19, 18.123], [10.604, 2.98, 18.723], [1.365, 4.766, 20.528], [1.692, 6.513, 22.346], [4.134, 6.516, 22.282], [7.414, 8.502, 17.552], [6.94, 10.016, 22.334], [5.029, 8.229, 16.545], [2.74, 6.532, 18.327], [9.336, 4.771, 20.323], [4.088, 4.769, 20.326], [9.38, 6.515, 22.287], [5.197, 3.102, 18.698], [1.367, 8.26, 20.527], [1.362, 3.076, 17.122], [5.5, 10.016, 20.81], [6.471, 6.754, 17.094], [5.305, 1.299, 16.594], [6.617, 8.266, 20.517], [3.808, 8.153, 14.216], [5.582, 3.528, 11.834], [2.311, 8.228, 16.528], [3.51, 5.938, 14.574], [4.068, 3.328, 14.879], [5.15, 5.156, 16.539], [8.156, 2.962, 17.977], [1.972, 5.497, 12.979], [10.156, 4.653, 11.928], [9.5, 7.411, 14.428]]}, "notes_on_the_results": {"known_limit": "Where our DFT code holds a lanthanide's 4f shell in the core, it uses pslibrary's PAW files with an added f projector. That projector was set by agreement with VASP, so a repeat in VASP isn't wholly independent. "}, "run_times": ["melt and quench of 2 cells with the learned potential PET-MAD, 64 runs (154 atoms): 1,901 to 5,498 s each on 4 vCPUs (AMD EPYC, Intel Xeon).", "r²SCAN relaxation in our DFT code, 128 runs (154 atoms): 103 to 530 s each on 16 vCPUs (AMD EPYC, Intel Xeon).", "HSE06 single point in our DFT code, 4 runs (154 atoms): 610 to 1,066 s each on 16 vCPUs (AMD EPYC, Intel Xeon)."]}